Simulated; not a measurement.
{"formula": "Sc5CS4", "space_group": "I4/m", "property": "plasma frequency and Fermi velocity", "method": {"name": "r²SCAN", "program": "The DFT code and BoltzTraP2 26.3.1", "known_error": "In our tests on 28 metals, its plasma frequencies missed the measured ones by 13% in the median and were mostly too high, most of all in the magnets Fe and FeSn, at 1.7 and 2.6 times the measured."}, "notes": ["BoltzTraP2 interpolated the bands from 1272 irreducible k-points. The sums over the Fermi surface are at 300 K, without spin–orbit coupling. The plasma frequency is Drude's, unscreened. All electrons are taken to have one mean free path λ, which isn't calculated. Correlations that make electrons heavier are left out."], "structure": {"cell": {"a": 8.11, "c": 5.118}, "sites": [["Sc", "2a", 0, 0, 0], ["Sc", "8h", 0.2343, 0.41, 0], ["C", "2b", 0, 0, 0.5], ["S", "8h", 0.0947, 0.697, 0]], "relaxed_in": "r²SCAN", "starting_structure": "a calculated one from the Open Quantum Materials Database"}, "values": {"plasma_frequency_eV": 4.52, "rms_fermi_velocity_1e5_m_per_s": 5.48, "resistivity_times_mean_free_path_1e-16_ohm_m2": 13.7, "lowest_plasma_frequency_eV": 4.23, "highest_plasma_frequency_eV": 5.06, "resistivity_times_mean_free_path_along_best_axis_1e-16_ohm_m2": 12.1, "resistivity_times_mean_free_path_along_worst_axis_1e-16_ohm_m2": 14.6}, "ground_state": {"method": "r²SCAN", "program": "dft", "energy_above_hull_meV_per_atom": 23, "magnetic_order": "none"}, "notes_on_the_results": {"notes": ["The plasma frequency is 4.23 eV in the ab plane and 5.06 along c, with a root mean square of 4.52. On their own k-mesh, these sums have 0.44 states per eV and atom at the Fermi level.", "The resistivity times λ is 14.6 × 10⁻¹⁶ Ω m² in the ab plane and 12.1 along c, with a harmonic mean of 13.7."]}, "run_times": {"this_property": ["r²SCAN single point with band energies (10 atoms, 256 k-points, bands at 75 k-points): 16 s on 4 vCPUs (AMD EPYC).", "r²SCAN single point with band energies, 6 runs (10 atoms, 256 k-points): from 10 s (bands at 168 k-points) to 24 s (bands at 1,272 k-points) on 16 vCPUs (AMD EPYC), summing to 91 s.", "BoltzTraP2, band interpolation and Boltzmann transport, 4 runs (10 atoms, 5 bands): from 3 s (168 irreducible k-points) to 9 s (1,272 irreducible k-points) on 4 vCPUs (AMD EPYC), summing to 21 s.", "Together these used 27 vCPU-minutes."]}}